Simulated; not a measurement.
{"material": "A free film of monoclinic (P2₁/c) ZrO2 with (011) faces, 8 layers of cations thick, at its crystal's own lattice, with 3 × (H2O taken up) on each face of the cell", "series": ["A free film of monoclinic (P2₁/c) ZrO2 with (011) faces, 8 layers of cations thick, at its crystal's own lattice, with both faces ended alike. What changes is the ending.", "A free film of a compound in the phase monoclinic (P2₁/c) with (011) faces, 8 layers of cations thick, at its crystal's own lattice, with 3 × (H2O taken up) on each face of the cell. What changes is the compound.", "A free film of monoclinic (P2₁/c) ZrO2 with (011) faces, 8 layers of cations thick, at its crystal's own lattice, with n × (H2O taken up) on each face of the cell. What changes is the number n.", "A free film of ZrO2 with faces that come from the fluorite cube's {110}, 8 layers of cations thick, at its crystal's own lattice, with 3 × (H2O taken up) on each face of the cell. What changes is the phase and its face."], "method": "Plane-wave PAW DFT in VASP 6.6.1, with static nuclei and a 600 eV cutoff, on a neutral periodic film of Zr16O38H12 with 14 Å of vacuum and a dipole correction. It was cut from the crystal's r²SCAN+rVV10 structure (indexed on a cell of 5.130, 5.234 and 5.291 Å at 90.0°, 99.1° and 90.0°), with a face of 5.130 × 7.442 Å at 83.5°. Energies are on a 3×1 k-mesh that is shifted off Γ. Levels are on a 2×2 one with Γ, which can miss a band's edge, and so are HSE06's energies, as differences from r²SCAN+rVV10's. One-shot HSE06 is HSE06's energy and levels on r²SCAN+rVV10's orbitals, without self-consistency. There is no vibrational energy, substrate or electrode. The learned potential PET-MAD, with an electrostatic term of ours, relaxed 633 arrangements of a face on 1 cut of the crystal, with the inside held, and then 48 whole films. With its steps, r²SCAN+rVV10 relaxed 6 structures, and this is the lowest that keeps the phase. The others ended +0.08, +0.16, +0.25, +0.31 and +0.33 eV from it. No larger cell was searched, and no other phase unless the film fell into it. Every atom was free, with no symmetry. The other functionals' values are single points on that structure and on its crystal's. By our own marks, a film keeps its phase if at most a twentieth of its middle layers' bonds break, as few are new, and as vectors they lie within 0.42 Å of the crystal's on average. A bond that moves by over 1.2 Å counts as broken.", "known_errors": ["r²SCAN+rVV10's adsorption energies of water, with no vibrations, against 10 heats measured on oxides' powders: 39% off on average (our mark is 25%), and 10 are too large in size; the changes between them are 59% off (mark 50%), and 26 of 33 go the right way. This missed our marks.", "r²SCAN+rVV10's adsorption energies of water and ammonia, with no vibrations, against 6 from thermal desorption off single faces of TiO2 and MgO: 24% off on average (our mark is 25%), and 5 are too large in size; the changes between them are 40% off (mark 50%), and 6 of 6 go the right way. This met our marks.", "r²SCAN+rVV10's surface energies with water, against 7 measured on powders: 62% off on average (our mark is 25%), and 0 are too large in size; the changes between them are 92% off (mark 50%), and 13 of 17 go the right way. This missed our marks.", "The crystals' ionisation energies in HSE06, one-shot or self-consistent, against 9 from photoemission on oxides and GaN: 7% off on average (our mark is 10%), and 3 are too large in size; the changes between them are 71% off (mark 50%), and 24 of 27 go the right way. This missed our marks.", "A search with twice the effort, from another seed, found a lower form, by over 0.02 J/m², in 3 of 34 films with an ending or moved ions that keep their phase. The largest gain was 0.09 J/m², or 8% of their mean surface energy.", "The records give the forms so found, but a film with no such start may have missed as much.", "With hydrogen on the faces, the levels depend on which of several nearly tied arrangements is lowest. In 33 of our first 94 watered films with several forms, those within 0.1 eV of each other differed by over 0.5 eV in the vacuum's step, and by up to 1.9 eV, or 30% of an ionisation energy.", "In PBEsol, Quantum ESPRESSO's energies for each area differ from VASP's by 1.1% on average, in 82 of our bare films.", "On average over the 319 of our bare ZrO2 films that had both, one-shot HSE06 differs from self-consistent HSE06 by 0.2% in the energy for each area, +0.05 eV (+0.6%) in the ionisation energy and +0.12 eV (+2.4%) in the gap."], "thickness_at_the_crystal's_density_nm": 1.48, "r²SCAN+rVV10_phase": "Of the 78 bonds that its middle has as cut, it has broken 0, and it has made 0 new. As vectors they lie 0.15 Å from the crystal's. The coordination there is 6.6. So it keeps its phase.", "energies": {"about": "The film's energy over that of its crystal and the gases, for the area of its two faces, so it's their mean. The cell takes up 6 H2O, as free molecules at 0 K.", "surface_energy_J_per_m2": {"r²SCAN+rVV10": -0.191, "r²SCAN": -0.235, "PBEsol": -0.255, "LDA": -0.529, "one-shot HSE06": -0.137}, "the_compound's_usual_phase": "monoclinic (P2₁/c)", "the_film's_energy_over_that_phase's_crystal_and_the_gases_meV_per_cation": {"r²SCAN+rVV10": -56.7, "r²SCAN": -69.5, "PBEsol": -75.4, "LDA": -156.6, "one-shot HSE06": -40.6}, "coverage": "7.91 × (H2O taken up) per nm²", "energy_of_the_change_from_the_bare_film_eV": {"for": "each (H2O taken up)", "r²SCAN+rVV10": -1.573, "r²SCAN": -1.439, "PBEsol": -1.377, "LDA": -1.751, "one-shot HSE06": -1.281, "methods_agree_on_the_sign": "yes"}}, "r²SCAN+rVV10_stress": {"about": "The film's stress beyond its crystal's, as the mean of its two faces. It's positive where a face would shrink, and x is along the cell's first axis.", "surface_stress_N_per_m": {"xx": 0.14, "yy": 0.06, "xy": 0.31}}, "levels_eV": {"the_top's_vacuum_over_the_bottom's": {"r²SCAN+rVV10": 0.0, "r²SCAN": 0.0, "PBEsol": 0.0, "LDA": 0.0}, "about_the_edges": "Against the vacuum beside each face. The film's own edges are its last filled and first empty levels, wherever in the film they lie. The crystal's edges are those of the bulk, placed by the mean potential at the middle layers' cations, so they leave out surface states and confinement.", "the_film's_own_edges": {"r²SCAN+rVV10": {"top": {"ionisation_energy": 6.06, "electron_affinity": 1.68}, "bottom": {"ionisation_energy": 6.06, "electron_affinity": 1.68}, "gap": 4.39}, "one-shot HSE06": {"top": {"ionisation_energy": 6.8, "electron_affinity": 1.23}, "bottom": {"ionisation_energy": 6.8, "electron_affinity": 1.22}, "gap": 5.58}}, "the_crystal's_edges": {"r²SCAN+rVV10": {"top": {"ionisation_energy": 5.98, "electron_affinity": 1.84}, "bottom": {"ionisation_energy": 5.98, "electron_affinity": 1.84}, "gap": 4.15}, "one-shot HSE06": {"top": {"ionisation_energy": 6.71, "electron_affinity": 1.4}, "bottom": {"ionisation_energy": 6.71, "electron_affinity": 1.4}, "gap": 5.31}}, "change_in_the_crystal's_ionisation_energy_from_the_bare_film_as_the_faces'_mean": {"r²SCAN+rVV10": -0.31, "one-shot HSE06": -0.31, "methods_agree_on_the_sign": "yes"}}, "r²SCAN+rVV10_structure": {"about": "Coordinations are Hoppe's effective ones, with their weighted bond lengths. An anion's charge is Bader's, with its hydrogens'. A face's anions are those down to 1.2 Å under its outer layer of cations.", "space_group_within_0.05_A": "P-1", "its_cut_leaves_two_like_faces": true, "the_crystal": {"coordination": 6.7, "bond_A": 2.143, "bader_charge_e": 2.67, "anions": ["4 O on 3 cations at 2.10 Å, -1.31 e", "4 O on 4 cations at 2.21 Å, -1.36 e"]}, "layers_of_cations_from_the_top": {"coordination": [6.6, 6.4, 6.6, 6.6, 6.6, 6.6, 6.4, 6.6], "bond_A": [2.141, 2.129, 2.138, 2.136, 2.136, 2.138, 2.129, 2.141], "bader_charge_e": [2.7, 2.67, 2.67, 2.67, 2.67, 2.67, 2.67, 2.7]}, "spacings_between_them_A": [1.62, 2.107, 1.598, 2.124, 1.598, 2.107, 1.62], "their_changes_from_the_crystal's_percent": [4.4, -1.8, 3.0, -1.0, 3.0, -1.8, 4.4], "each_face's_anions_and_any_foreign_ones_inside": {"top": ["3 O on 3 cations at 2.09 Å, -1.30 e", "2 OH on 1 cation at 2.11 Å, -0.70 e", "1 OH on 2 cations at 2.17 Å, -0.70 e", "1 OH on 3 cations at 2.31 Å, -0.71 e", "1 OH2 on 1 cation at 2.33 Å, -0.00 e"], "bottom": ["3 O on 3 cations at 2.09 Å, -1.30 e", "2 OH on 1 cation at 2.11 Å, -0.70 e", "1 OH on 2 cations at 2.17 Å, -0.70 e", "1 OH on 3 cations at 2.31 Å, -0.71 e", "1 OH2 on 1 cation at 2.33 Å, -0.00 e"]}, "cell_A": [[5.13, 0.0, 0.0], [0.84, 7.395, 0.0], [0.0, 0.0, 31.9]], "fractional_positions": {"H": "0.4070 0.9063 0.7812; 0.8076 0.3294 0.7769; 0.8480 0.6663 0.7631; 0.0393 0.8223 0.7595; 0.1189 0.4577 0.7328; 0.0172 0.0827 0.7302; 0.9160 0.4289 0.2698; 0.8142 0.0537 0.2671; 0.8944 0.6891 0.2405; 0.0857 0.8451 0.2369; 0.1256 0.1821 0.2230; 0.5268 0.6050 0.2188", "O": "0.8519 0.7982 0.7619; 0.7898 0.4180 0.7549; 0.3244 0.9149 0.7540; 0.2484 0.4996 0.7137; 0.8752 0.0970 0.7098; 0.7446 0.6297 0.6912; 0.4118 0.1454 0.6826; 0.2808 0.8278 0.6699; 0.9111 0.3446 0.6483; 0.8216 0.8893 0.6412; 0.4228 0.4599 0.6375; 0.3437 0.0211 0.5958; 0.9483 0.6116 0.5915; 0.8618 0.1400 0.5839; 0.4797 0.6624 0.5645; 0.3699 0.3382 0.5527; 0.9949 0.8615 0.5316; 0.8999 0.3898 0.5254; 0.5133 0.9799 0.5203; 0.4194 0.5315 0.4797; 0.0327 0.1215 0.4745; 0.9378 0.6498 0.4684; 0.5628 0.1732 0.4473; 0.4531 0.8489 0.4354; 0.0710 0.3715 0.4160; 0.9846 0.8998 0.4085; 0.5892 0.4903 0.4042; 0.5102 0.0516 0.3625; 0.1115 0.6221 0.3587; 0.0219 0.1669 0.3517; 0.6524 0.6837 0.3300; 0.5213 0.3660 0.3174; 0.1885 0.8818 0.3088; 0.0580 0.4145 0.2902; 0.6846 0.0119 0.2862; 0.6092 0.5965 0.2460; 0.1433 0.0935 0.2451; 0.0818 0.7132 0.2380", "Zr": "0.5933 0.8905 0.7041; 0.6178 0.3659 0.6963; 0.0768 0.6172 0.6546; 0.1006 0.0788 0.6442; 0.6746 0.4117 0.5887; 0.6912 0.8726 0.5781; 0.1635 0.1293 0.5378; 0.1725 0.5878 0.5288; 0.7601 0.9235 0.4712; 0.7692 0.3821 0.4622; 0.2416 0.6388 0.4219; 0.2583 0.0997 0.4113; 0.8325 0.4327 0.3558; 0.8563 0.8944 0.3454; 0.3154 0.1456 0.3037; 0.3400 0.6209 0.2959"}}, "run_times": ["a crystal's r²SCAN+rVV10 relaxation in VASP, with steps from PET-MAD, 10 runs (12 to 24 atoms): 274 to 1,537 s each on 16 vCPUs (AMD EPYC, Intel Xeon).", "a search of the faces with the learned potential PET-MAD, 5 runs (48 to 66 atoms): 86 to 383 s each on 16 vCPUs (AMD EPYC, Intel Xeon).", "a film's r²SCAN+rVV10 relaxation in VASP, with steps from PET-MAD, 7 runs (48 to 66 atoms): 610 to 1,409 s each on 16 vCPUs (AMD EPYC).", "relaxations with the learned potential PET-MAD, 3 runs (48 to 66 atoms): 29 to 54 s each on 8 vCPUs (AMD EPYC, Intel Xeon).", "a film's single points in VASP, in r²SCAN+rVV10, r²SCAN, PBEsol and the LDA, with Bader's charges by critic2, 2 runs (48 to 66 atoms): 1,017 to 1,679 s each on 16 vCPUs (AMD EPYC).", "a film's one-shot HSE06 single point in VASP, after one in r²SCAN+rVV10, 2 runs (48 to 66 atoms): 877 to 1,072 s each on 16 vCPUs (AMD EPYC).", "a crystal's single points in VASP, in r²SCAN+rVV10, r²SCAN, PBEsol and the LDA, with Bader's charges by critic2 (12 atoms): 224 s on 8 vCPUs (AMD EPYC).", "a crystal's one-shot HSE06 single point in VASP, after one in r²SCAN+rVV10, 2 runs (12 atoms): 176 to 197 s each on 8 vCPUs (AMD EPYC).", "a crystal's single points in VASP, in r²SCAN+rVV10, r²SCAN, PBEsol and the LDA, with Bader's charges by critic2 (12 atoms): 179 s on 16 vCPUs (AMD EPYC).", "a film's HSE06 single point in VASP, after one in r²SCAN+rVV10 (48 atoms): 4,345 s on 32 vCPUs (AMD EPYC).", "a crystal's HSE06 single point in VASP, after one in r²SCAN+rVV10 (12 atoms): 1,175 s on 32 vCPUs (AMD EPYC).", "a crystal's r²SCAN+rVV10 relaxation in VASP, with steps from PET-MAD, 2 runs (12 atoms): 330 to 446 s each on 8 vCPUs (Intel Xeon).", "a molecule's r²SCAN+rVV10 relaxation in VASP, and its single points in the other functionals (3 atoms): 457 s on 16 vCPUs (AMD EPYC)."]}